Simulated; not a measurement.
{"formula": "RbAgCoBr5", "space_group": "C2/c", "property": "Bader charges", "method": {"name": "r²SCAN+U+rVV10 (U = 2.3 eV on Co), with Bader's analysis of the density", "program": "our DFT code", "known_error": "In our tests on over 100 crystals, our DFT code's and VASP's mean charges of an element differed by 0.01 e in the median, and by about 0.3 e at most, in perchlorates, where our DFT code's match a calculation with all the electrons."}, "notes": ["Sites are numbered by element in the order of the structure's list, and are given only where an element's atoms differ by 0.05 e or more.", "A Bader charge is not an oxidation state: in a salt it's usually smaller, and in an alloy it also counts how the atoms share the space.", "Our own script averages the atoms' charges, and gives any maximum of the density on a bond between two like atoms of a non-metal or metalloid to those atoms.", "The remaining notes are on the crystal's structure and ground state.", "In our tests on five chlorides and bromides, the gap in r²SCAN with a U was up to 1.5 eV too narrow.", "r²SCAN+U+rVV10 can choose the wrong magnetic order, or give one to a crystal that really has none."], "values": {"mean_charges_e": {"Rb": 0.86, "Ag": 0.67, "Co": 1.09, "Br": -0.52}, "charges_of_unlike_sites_e": {"Br1": -0.36, "Br2": -0.5, "Br3": -0.63}, "mean_basin_volumes_Å3": {"Rb": 28.5, "Ag": 18.3, "Co": 14.0, "Br": 37.7}}, "structure": {"cell": {"a": 9.487, "b": 12.063, "c": 9.362, "beta": 110.62}, "sites": [["Rb", "4e", 0, 0.3635, 0.25], ["Ag", "4a", 0, 0, 0], ["Co", "4e", 0, 0.6982, 0.25], ["Br", "4e", 0, 0.0806, 0.25], ["Br", "8f", 0.1252, 0.1926, 0.6112], ["Br", "8f", 0.1773, 0.4096, 0.9481]], "relaxed_in": "r²SCAN+U+rVV10 (U = 2.3 eV on Co)", "starting_structure": "a calculated one from the Alexandria database"}, "ground_state": {"method": "r²SCAN+U+rVV10", "program": "our DFT code", "energy_above_hull_meV_per_atom": 59, "magnetic_order": "antiferromagnetic"}, "run_times": {"this_property": ["Our DFT code, r²SCAN+U+rVV10 single point with Bader charges (32 atoms, 96 k-points, spin-polarised): 6.8 min on 16 vCPUs (Intel Xeon)."]}}